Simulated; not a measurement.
{"formula": "Ta10W", "space_group": "C2/m", "property": "surface energy and work function", "of": {"face": "(5 1 -1)", "termination": "Ta10W, with Ta10W at 2.33 Å beneath it as cut"}, "method": {"name": "r²SCAN on a slab", "program": "dft", "known_error": "In our r²SCAN tests, work functions were 0.2 eV too low on average and up to 0.7 (37 faces of 16 crystals), and five elements' mean surface energies within 21% of measurement; compounds' are untested."}, "notes": ["The surface stress is rough: in our test on one face of a metal, it went from 0.8 to 1.9 N/m with the mesh and the thickness.", "The cut breaks 42.8 Ta–Ta (2.82 to 3.36 Å) and 9.5 Ta–W (2.82 to 3.31 Å) bonds per nm², for the two new faces together.", "The slab is bare and stoichiometric. A learned potential (PET-OMat) chose its cut and starting positions, from which r²SCAN relaxed it. A reconstruction may have been missed, and no other thickness was tried.", "The values leave out spin–orbit coupling."], "structure": {"cell": {"a": 13.58, "b": 4.657, "c": 7.156, "beta": 120}, "sites": [["Ta", "4i", 0.0892, 0, 0.4467], ["Ta", "4i", 0.18, 0, 0.9099], ["Ta", "4i", 0.274, 0, 0.3669], ["Ta", "4i", 0.3667, 0, 0.8225], ["Ta", "4i", 0.4534, 0, 0.2754], ["W", "2a", 0, 0, 0]], "relaxed_in": "r²SCAN", "starting_structure": "a guess, made by putting other elements into another crystal's structure, and relaxing or resizing it with learned potentials", "slab": {"atoms": 55, "thickness_A": 11.6, "surface_cell": {"a": 8.54, "b": 9.88, "gamma": 93.8}}}, "values": {"surface_energy_J_per_m2": 2.65, "work_function_eV": 4.84, "tensile_surface_stress_averaged_over_directions_N_per_m": 2.8, "outer_atoms_move_out_from_slab_middle_A": {"Ta": -0.09, "W": -0.19}}, "ground_state": {"method": "r²SCAN", "program": "dft", "energy_above_hull_meV_per_atom": 13, "magnetic_order": "none"}, "run_times": {"this_property": ["The learned potential PET-OMat, first guess at the structure, which DFT may not use (11 atoms): 8 s on 4 vCPUs (Intel Xeon).", "The learned potential PET-OMat, screening and relaxations of candidate slabs, 3 runs (at most 112 atoms): from 21 s (1 face) to 3.3 min (20 faces) on 16 vCPUs, summing to 4.2 min.", "r²SCAN relaxation in a fixed cell, 3 runs (55 atoms, cell with vacuum): from 57 s (16 k-points, 5 steps) to 85 s (20 k-points, 4 steps) on 16 vCPUs, summing to 3.4 min.", "r²SCAN single point, 6 runs: from 29 s (11 atoms, 1,008 k-points) to 2.1 min (11 atoms, 1,120 k-points) on 16 vCPUs, summing to 8.6 min.", "Together these used 4.3 vCPU-hours.", "These runs were for 3 cuts of its faces together."]}}